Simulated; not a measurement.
{"material": "amorphous SiO₂/largely crystalline HfO₂ with an oxide layer of 50% P and 50% Y", "family": "dipole layers between amorphous silica and largely crystalline hafnia", "design": {"dopant": "P", "codopant": "Y", "share": 50}, "added_cations_1e14_per_cm2": {"P": 3.63, "Y": 3.63}, "method": "Learned potentials made this structure. NEP89 quenched the two films, and PET-MAD relaxed them, and then, with every mass set to 25 u, melted the middle of the stack at 5000 K, held it at 3200 K for 4.5 ps, cooled it to 1400 K in 9 ps and then to 100 K, and relaxed it. r²SCAN at 500 eV (PAW, Γ point, dipole correction) then relaxed it for up to 12 steps, towards 0.12 eV/Å. Atoms tagged 0 stayed where the potentials put them, and those tagged 2 moved as one body. A threshold shift is the vacuum step of a blank, which is the same stack with a layer of HfO₂, less this stack's. In trials with P alone, no chain of bonds joined the silica to the hafnia in 3 of 16 cells. The shift of such a cell is that of two separate faces with the oxide between them, and not of a bonded gate stack.", "check_against_measurements": "This method missed its check: for six elements, differences between mean shifts were 0.32 V off, where 0.25 was allowed and predicting no change gives 0.44. That supports a large change's direction, and not its size. The other quantities are unchecked. No measured shift was compared for P. Measured with Y alone, in other stacks: −0.14 V for 0.1 nm of its oxide, and −0.22 V for 0.7 nm (Zheng et al., IEEE Transactions on Electron Devices, 2022).", "limits": "There is no silicon channel, gate metal or fixed charge, and the layer was put at the interface by hand. The potentials have no explicit long-range electrostatics. PET-MAD's energies favour large dipoles more than r²SCAN's do, so it probably exaggerates differences between layers. The slab's free faces can set its gap.", "note": "This is one small glass. Its step scatters by about 0.8 V from glass to glass, so only the mean of many is a prediction. A state's shares are as the DFT code divides it among the atoms, and another division would give other shares.", "caution": "Some of these results are doubtful; see the notes after them.", "zero_of_the_shifts": "The blank only adds HfO₂ to HfO₂, which should shift nothing, yet its vacuum step lies 0.26 ± 0.05 V from that of the stack with no layer, for an unknown cause. So the zero of these shifts is unsure by about that much, and those from the blank were mostly more negative than the measured ones.", "threshold_shift_of_all_cells_V": {"mean": -0.352, "standard_error": 0.103, "cells": 126, "mean_from_the_stack_with_no_layer": -0.091}, "r2SCAN": {"vacuum_step_hafnia_less_silica_eV": -1.359, "slab_gap_eV": 4.202, "highest_filled_state_shares": {"Si": 0.0, "O": 0.95, "Hf": 0.05, "Y": 0.0, "P": 0.0}, "lowest_empty_state_shares": {"Si": 0.0, "O": 0.41, "Hf": 0.59, "Y": 0.0, "P": 0.0}, "threshold_shift_V": -0.507, "largest_force_left_eV_per_angstrom": 0.096, "dopants": {"P": {"effective_coordination_number": 3.92, "oxygen_bond_angstrom": 1.534, "share_of_its_oxygens_on_Si": 0.27, "share_of_its_oxygens_on_Hf": 0.47}, "Y": {"effective_coordination_number": 4.96, "oxygen_bond_angstrom": 2.226, "share_of_its_oxygens_on_Si": 0.39, "share_of_its_oxygens_on_Hf": 0.44}}, "Si_O_Si_bridges": 42, "oxygens_on_one_Si": 12, "O_O_bonds": 0}, "structure_from_the_learned_potentials": {"cell_angstrom": [10.5, 10.5, 30.0], "elements": "Si O O O O Si O Si O O O O O O O O Si O O O O Si Si O Si Si Si Si O O O O O O O O O Si O O O Si Si O O O Si O Si Si Si Si O O Si O O O O O O O Si Si O O Si Si O Si O O O O O O O Hf O O O O O O Hf Hf Hf Hf Hf Hf Hf O O Hf Hf Hf Hf Hf Hf Hf Hf Hf Hf O O O O O Hf O O O Hf O O Hf O O O O O O O O O O O O O Hf O O Hf O O O O O Hf O O O O O Y O O P P Y O O O Y O O O O Y O O O O P O P O O", "tags": "000001100110010111111111100010001000000110111110011101001001010011111110221112121112121112222121111112212212211121221112221222122211222211122112111111111111111111111111", "positions_angstrom": [[9.438, 1.567, 7.553], [3.667, 6.087, 7.713], [10.252, 8.343, 5.933], [7.912, 2.169, 7.706], [0.241, 3.894, 8.834], [9.561, 9.366, 12.101], [2.212, 3.698, 12.461], [0.986, 3.529, 7.461], [6.335, 0.138, 7.468], [7.002, 6.02, 11.957], [5.422, 0.912, 11.871], [3.45, 8.221, 9.236], [4.907, 9.695, 5.576], [1.33, 1.69, 11.215], [9.073, 8.654, 8.432], [1.391, 1.763, 14.034], [4.108, 6.843, 12.852], [7.359, 2.533, 11.666], [0.717, 5.494, 10.975], [4.258, 5.245, 12.793], [5.165, 7.686, 11.961], [6.232, 7.013, 10.928], [8.615, 3.455, 12.076], [0.288, 9.051, 13.141], [10.168, 4.963, 9.916], [6.342, 1.71, 7.823], [2.511, 9.424, 8.646], [1.383, 8.343, 6.136], [2.148, 3.634, 15.779], [2.467, 2.821, 7.584], [5.47, 8.047, 7.516], [5.261, 2.635, 7.007], [8.177, 4.349, 13.381], [9.355, 0.16, 6.773], [1.267, 4.969, 6.787], [10.402, 2.577, 6.697], [9.43, 6.233, 9.173], [3.481, 10.419, 5.988], [10.253, 1.352, 8.947], [1.678, 10.185, 9.771], [5.341, 6.428, 9.694], [2.72, 5.62, 6.466], [3.848, 3.714, 12.458], [8.942, 4.243, 10.715], [6.005, 1.851, 9.415], [5.514, 0.641, 14.579], [1.103, 2.502, 12.588], [7.583, 8.795, 6.188], [6.082, 9.27, 6.652], [5.92, 2.175, 10.984], [4.596, 1.001, 13.263], [8.906, 7.667, 9.682], [2.229, 6.995, 5.702], [9.817, 0.101, 11.105], [9.071, 9.065, 6.844], [2.196, 9.582, 5.418], [1.357, 9.096, 16.128], [1.453, 8.596, 7.742], [3.56, 4.339, 5.8], [7.363, 7.869, 10.167], [3.37, 10.364, 7.628], [3.365, 0.026, 13.2], [4.518, 7.212, 8.525], [3.714, 2.834, 6.486], [10.022, 2.849, 12.637], [9.744, 8.047, 11.057], [1.673, 2.115, 15.594], [7.715, 5.891, 13.413], [4.256, 2.589, 13.558], [0.511, 0.715, 10.219], [4.75, 3.331, 11.152], [3.457, 1.497, 5.557], [0.262, 9.756, 22.556], [3.767, 1.982, 22.764], [0.275, 6.509, 18.924], [8.748, 3.221, 16.434], [2.622, 1.2, 16.501], [7.266, 0.51, 24.145], [5.451, 3.643, 20.787], [7.261, 9.756, 22.558], [4.751, 4.995, 15.712], [10.436, 5.109, 16.351], [1.916, 3.402, 20.848], [5.513, 6.917, 24.576], [3.562, 4.504, 20.494], [3.765, 0.508, 24.143], [0.274, 4.853, 20.462], [7.382, 4.506, 20.436], [0.251, 9.771, 20.413], [2.014, 8.347, 23.04], [9.014, 3.1, 23.06], [9.012, 4.474, 24.529], [2.015, 1.66, 24.58], [2.512, 9.932, 17.437], [5.514, 8.347, 23.04], [9.424, 1.947, 19.472], [0.593, 7.137, 16.591], [3.225, 4.699, 16.966], [7.16, 9.785, 20.468], [2.201, 7.371, 19.42], [5.431, 7.642, 18.995], [7.263, 5.767, 24.155], [3.763, 5.767, 24.154], [5.889, 0.636, 20.071], [9.013, 6.916, 24.576], [5.512, 9.721, 24.507], [3.79, 3.641, 18.532], [2.012, 4.474, 24.529], [5.515, 3.099, 23.061], [5.669, 8.385, 20.86], [1.153, 6.921, 14.762], [8.726, 0.866, 15.214], [0.263, 5.766, 24.153], [1.841, 8.594, 20.959], [3.762, 4.507, 22.575], [0.265, 0.51, 24.143], [8.87, 0.452, 20.584], [2.375, 6.407, 17.401], [7.518, 3.019, 19.092], [0.263, 4.508, 22.574], [5.513, 4.475, 24.529], [7.264, 4.509, 22.574], [4.02, 9.55, 15.917], [0.264, 1.985, 22.765], [9.017, 9.719, 24.508], [2.013, 6.916, 24.574], [0.674, 0.998, 19.526], [3.764, 7.23, 22.759], [0.263, 7.23, 22.757], [9.014, 8.346, 23.041], [3.689, 8.727, 18.584], [9.211, 3.33, 20.96], [2.016, 3.099, 23.06], [9.015, 1.659, 24.582], [7.263, 7.23, 22.757], [7.266, 1.985, 22.766], [1.966, 5.882, 20.786], [7.222, 8.65, 18.746], [8.673, 7.138, 18.934], [5.517, 1.659, 24.582], [2.015, 9.722, 24.509], [10.249, 3.765, 18.485], [9.133, 8.451, 20.588], [3.759, 9.755, 22.555], [2.296, 9.011, 14.149], [5.449, 0.732, 17.086], [1.058, 8.994, 18.613], [5.389, 10.3, 15.885], [9.478, 4.409, 17.266], [5.591, 2.163, 18.77], [2.655, 7.42, 12.609], [8.811, 1.065, 17.697], [4.451, 7.186, 14.492], [0.483, 6.727, 12.687], [5.512, 7.038, 16.834], [6.539, 9.313, 15.816], [8.917, 6.89, 13.719], [6.701, 6.187, 14.719], [8.487, 9.012, 14.987], [4.031, 6.235, 19.489], [8.213, 9.466, 12.919], [0.242, 1.847, 16.368], [8.991, 5.785, 20.553], [5.376, 6.388, 15.493], [6.773, 6.153, 19.45], [9.212, 1.671, 16.364], [8.391, 5.308, 17.773], [9.247, 7.829, 16.939]]}, "structure_after_r2SCAN": {"cell_angstrom": [10.5, 10.5, 30.0], "elements": "Si O O O O Si O Si O O O O O O O O Si O O O O Si Si O Si Si Si Si O O O O O O O O O Si O O O Si Si O O O Si O Si Si Si Si O O Si O O O O O O O Si Si O O Si Si O Si O O O O O O O Hf O O O O O O Hf Hf Hf Hf Hf Hf Hf O O Hf Hf Hf Hf Hf Hf Hf Hf Hf Hf O O O O O Hf O O O Hf O O Hf O O O O O O O O O O O O O Hf O O Hf O O O O O Hf O O O O O Y O O P P Y O O O Y O O O O Y O O O O P O P O O", "tags": "000001100110010111111111100010001000000110111110011101001001010011111110221112121112121112222121111112212212211121221112221222122211222211122112111111111111111111111111", "positions_angstrom": [[9.438, 1.567, 7.553], [3.667, 6.087, 7.713], [10.252, 8.343, 5.933], [7.912, 2.169, 7.706], [0.241, 3.894, 8.834], [9.521, 9.364, 12.063], [2.164, 3.744, 12.418], [0.986, 3.529, 7.461], [6.335, 0.138, 7.468], [6.967, 6.007, 11.903], [5.305, 0.868, 11.786], [3.45, 8.221, 9.236], [4.907, 9.695, 5.576], [1.362, 1.759, 11.108], [9.073, 8.654, 8.432], [1.312, 1.749, 13.891], [4.033, 6.855, 12.719], [7.259, 2.482, 11.689], [0.505, 5.353, 11.083], [4.215, 5.26, 12.639], [5.129, 7.707, 11.883], [6.219, 7.018, 10.889], [8.537, 3.414, 11.978], [0.162, 9.028, 13.177], [10.058, 4.904, 9.901], [6.342, 1.71, 7.823], [2.511, 9.424, 8.646], [1.383, 8.343, 6.136], [1.952, 3.593, 15.67], [2.467, 2.821, 7.584], [5.47, 8.047, 7.516], [5.261, 2.635, 7.007], [8.169, 4.335, 13.289], [9.355, 0.16, 6.773], [1.267, 4.969, 6.787], [10.402, 2.577, 6.697], [9.43, 6.233, 9.173], [3.481, 10.419, 5.988], [10.253, 1.352, 8.947], [1.678, 10.17, 9.774], [5.347, 6.405, 9.663], [2.72, 5.62, 6.466], [3.794, 3.717, 12.372], [8.775, 4.138, 10.557], [5.992, 1.828, 9.395], [5.36, 0.565, 14.474], [1.056, 2.543, 12.477], [7.583, 8.795, 6.188], [6.082, 9.27, 6.652], [5.847, 2.142, 10.952], [4.461, 0.969, 13.163], [8.902, 7.664, 9.67], [2.229, 6.995, 5.702], [9.861, 0.125, 11.131], [9.071, 9.065, 6.844], [2.196, 9.582, 5.418], [1.153, 9.135, 16.024], [1.453, 8.596, 7.742], [3.56, 4.339, 5.8], [7.36, 7.868, 10.143], [3.37, 10.364, 7.628], [3.212, 0.023, 13.084], [4.518, 7.212, 8.525], [3.714, 2.834, 6.486], [9.966, 2.828, 12.49], [9.754, 8.057, 11.02], [1.546, 2.057, 15.458], [7.677, 5.86, 13.351], [4.19, 2.575, 13.465], [0.528, 0.721, 10.202], [4.688, 3.31, 11.072], [3.457, 1.497, 5.557], [0.155, 9.603, 22.303], [3.66, 1.829, 22.511], [0.13, 6.307, 18.736], [8.642, 3.149, 16.161], [2.497, 1.158, 16.372], [7.158, 0.357, 23.892], [5.352, 3.505, 20.545], [7.154, 9.603, 22.304], [4.638, 4.905, 15.454], [10.25, 5.108, 16.122], [1.8, 3.236, 20.568], [5.406, 6.764, 24.322], [3.449, 4.355, 20.256], [3.658, 0.355, 23.89], [0.148, 4.713, 20.218], [7.276, 4.358, 20.177], [0.118, 9.572, 20.156], [1.906, 8.194, 22.787], [8.907, 2.947, 22.807], [8.905, 4.321, 24.276], [1.908, 1.507, 24.327], [2.233, 9.941, 17.41], [5.407, 8.194, 22.787], [9.379, 1.797, 19.157], [0.472, 7.131, 16.518], [3.14, 4.625, 16.754], [7.052, 9.684, 20.235], [2.094, 7.191, 19.232], [5.274, 7.553, 18.792], [7.156, 5.614, 23.902], [3.656, 5.614, 23.901], [5.795, 0.552, 19.909], [8.906, 6.763, 24.322], [5.405, 9.568, 24.254], [3.712, 3.554, 18.296], [1.904, 4.321, 24.276], [5.408, 2.946, 22.808], [5.552, 8.295, 20.638], [1.171, 6.906, 14.719], [8.56, 0.827, 14.931], [0.156, 5.613, 23.9], [1.729, 8.472, 20.721], [3.654, 4.354, 22.322], [0.157, 0.357, 23.89], [8.825, 0.314, 20.279], [2.246, 6.266, 17.262], [7.447, 2.839, 18.869], [0.155, 4.355, 22.321], [5.406, 4.322, 24.276], [7.157, 4.356, 22.321], [3.832, 9.502, 15.825], [0.157, 1.832, 22.512], [8.909, 9.566, 24.255], [1.905, 6.763, 24.32], [0.635, 0.688, 19.027], [3.657, 7.077, 22.505], [0.156, 7.077, 22.504], [8.907, 8.193, 22.787], [3.494, 8.643, 18.412], [9.15, 3.147, 20.681], [1.908, 2.946, 22.807], [8.908, 1.506, 24.329], [7.156, 7.077, 22.504], [7.158, 1.832, 22.513], [1.856, 5.712, 20.588], [7.086, 8.534, 18.541], [8.508, 6.99, 18.736], [5.409, 1.506, 24.329], [1.908, 9.568, 24.256], [10.161, 3.626, 18.197], [9.008, 8.297, 20.388], [3.652, 9.602, 22.302], [2.216, 8.994, 14.108], [5.363, 0.598, 16.958], [0.838, 8.669, 18.382], [5.224, 10.187, 15.751], [9.356, 4.324, 17.027], [5.483, 2.046, 18.56], [2.579, 7.43, 12.497], [8.647, 0.965, 17.413], [4.389, 7.162, 14.357], [0.432, 6.707, 12.692], [5.34, 6.892, 16.702], [6.352, 9.175, 15.634], [8.852, 6.882, 13.675], [6.635, 6.135, 14.63], [8.346, 8.948, 14.838], [3.938, 6.124, 19.332], [8.113, 9.421, 12.777], [0.096, 1.71, 16.151], [8.858, 5.628, 20.36], [5.27, 6.304, 15.328], [6.632, 6.042, 19.254], [9.064, 1.596, 16.092], [8.241, 5.145, 17.614], [9.077, 7.712, 16.79]]}, "notes_on_the_results": {"known_limit": "The melt's height was fixed by an assumed volume for each oxide, mostly near its crystal's, so the added thickness largely repeats that input, and says little about which volumes suit a glass. Also, the blank's own HfO₂ opens about two Si–O–Si bridges a cell, and leaves about four more oxygens on one Si, so a gain in bridges against the blank needn't mean that a layer makes any. "}, "run_times": ["melt and quench of 2 cells with the learned potential PET-MAD, 64 runs (168 atoms): 2,067 to 4,628 s each on 4 vCPUs (AMD EPYC, Intel Xeon).", "r²SCAN relaxation, 128 runs (168 atoms): 126 to 1,154 s each on 16 vCPUs (AMD EPYC, Intel Xeon).", "HSE06 single point, 4 runs (168 atoms): 426 to 1,003 s each on 16 vCPUs (AMD EPYC, Intel Xeon)."]}